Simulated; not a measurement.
{"formula": "TlS", "space_group": "I4/mcm", "property": "surface energy and band edges", "of": {"face": "(1 1 0)", "termination": "half a plane of Tl, with S at 0.83 Å beneath it as cut"}, "method": {"name": "r²SCAN+rVV10 on a slab, with HSE06 for the band edges that are marked so", "program": "dft", "known_error": "In our tests on ten faces, ionisation energies were on average 0.4 eV off in HSE06 and 0.8 in r²SCAN, and up to 1.1 and 1.7 too low (MgO), and seven faces' affinities 0.3 and 0.4 eV off on average, and up to 0.9 and 1.2; the surface energy is untested."}, "notes": ["The cut leaves half of one plane on each side, and a face that ends in a whole plane can have very different values.", "The cut breaks 21.3 Tl–S (3.34 Å) bonds per nm², besides 5.3 Tl–Tl (3.43 Å) contacts, for the two new faces together.", "The slab is bare and stoichiometric. A learned potential (PET-OMat) chose its cut and starting positions, from which r²SCAN+rVV10 relaxed it, with its middle held. A reconstruction may have been missed.", "The remaining notes are on the crystal's structure and ground state.", "Without spin–orbit coupling, a narrow gap in r²SCAN+rVV10 of a compound of Sb, Te, Hg or Tl can be too wide as well as too narrow."], "values": {"surface_energy_J_per_m2": 0.32, "ionisation_energy_eV": 4.51, "electron_affinity_eV": 3.91, "ionisation_energy_hse06_eV": 4.66, "electron_affinity_hse06_eV": 3.6, "gap_at_face_eV": 0.6, "tensile_surface_stress_averaged_over_directions_N_per_m": 0.2, "outer_atoms_move_out_from_slab_middle_A": {"Tl": -0.34}}, "structure": {"cell": {"a": 7.761, "c": 6.855}, "sites": [["Tl", "4a", 0, 0, 0.25], ["Tl", "4b", 0, 0.5, 0.25], ["S", "8h", 0.1745, 0.6745, 0]], "relaxed_in": "r²SCAN+rVV10", "starting_structure": "a measured one from the Crystallography Open Database", "slab": {"atoms": 64, "thickness_A": 22.0, "surface_cell": {"a": 6.86, "b": 10.98, "gamma": 90.0}}}, "ground_state": {"method": "r²SCAN+rVV10", "program": "dft", "energy_above_hull_meV_per_atom": 0, "magnetic_order": "none"}, "notes_on_the_results": {"notes": ["The values leave out spin–orbit coupling, which takes the crystal's gap from 0.60 to 0.58 eV, and can move both band edges."]}, "run_times": {"this_property": ["The learned potential PET-OMat, first guess at the structure, which DFT may not use (8 atoms): 9 s on 4 vCPUs (AMD EPYC).", "The learned potential PET-OMat, screening and relaxations of candidate slabs, 3 runs (at most 128 atoms): from 63 s (1 face) to 6.8 min (13 faces) on 16 vCPUs (AMD EPYC), summing to 11 min.", "r²SCAN+rVV10 relaxation in a fixed cell, 6 runs (cell with vacuum): from 15 s (24 atoms, 12 k-points, 5 steps) to 48 s (64 atoms, 6 k-points, 6 steps) on 16 vCPUs (AMD EPYC), summing to 3.2 min.", "r²SCAN+rVV10 single point, 9 runs: from 10 s (16 atoms, 105 k-points) to 1.8 min (64 atoms, 12 k-points, cell with vacuum) on 16 vCPUs, summing to 4.1 min.", "r²SCAN+rVV10 single point, 3 runs: from 16 s (8 atoms, 180 k-points) to 23 s (24 atoms, 9 k-points, cell with vacuum) on 4 vCPUs (AMD EPYC), summing to 55 s.", "r²SCAN+rVV10 single point with band energies, 3 runs (cell with vacuum): from 20 s (40 atoms, 20 k-points, bands at 16 k-points) to 68 s (64 atoms, 12 k-points, bands at 17 k-points) on 16 vCPUs (AMD EPYC), summing to 2.1 min.", "r²SCAN+rVV10 single point with band energies (8 atoms, 5×5×5 k-mesh, bands at 1 k-point): 7 s on 4 vCPUs (AMD EPYC).", "HSE06 single point with band energies (8 atoms, 5×5×5 k-mesh, bands at 5 k-points): 18 s on 16 vCPUs (AMD EPYC).", "HSE06 single point, 3 runs (cell with vacuum): from 43 s (24 atoms, 9 k-points) to 2.2 min (40 atoms, 6 k-points) on 16 vCPUs (AMD EPYC), summing to 4.9 min.", "Together these used 6.9 vCPU-hours.", "These runs were for 3 cuts of its faces together."]}}